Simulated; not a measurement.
{"property": "migration barrier of a dopant or an impurity", "host": "CdTe", "host_structure": "zinc-blende", "guest": "Ni", "defect": "interstitial Ni", "charge": 0, "unpaired_electrons": 0, "choice_of_charge": "A rough first look in r²SCAN tried the charges +2, +1 and 0. This one was taken as the lowest of those over part of the gap. It needn't be the stable one at a given Fermi level.", "definition": "The highest point of the lowest path that was found on which the guest can travel without end in at least one direction, counted from the defect's lowest form (a form is a relaxed local minimum), at a fixed charge and spin. As for diffusion in equilibrium, the path needn't pass through that form, though a guest that starts there has to get out of it first. The guest may take a host atom's site while that atom stays beside it (within 3.3 Å for the lowest form, unless the path has a lower one, and about 4.7 Å on the way, or 0.3 Å more in the larger cell). It leaves out the energy to form the defect, and any trapping at others.", "method": "Plane-wave PAW DFT in our DFT code, on the host's r²SCAN lattice, with the supercell fixed and all atoms free. Forms were relaxed from many starts and joined by climbing-image elastic bands, in r²SCAN at 420 eV, in 64 sites with 2×2×2 k-points. The search then went on from its low forms and hops in 128 sites with one mean-value k-point. In all it took 94 relaxations and 56 bands in r²SCAN. r²SCAN's barrier is from single points on the deciding structures, at 520 eV with 2×2×2 k-points. HSE06's adds to each of those the change from r²SCAN to HSE06 in the 64-site cell, where both relaxed the forms and the bands. HSE06 had no search of its own. The barrier has no spin polarisation. Single points at 420 eV, with the searches' k-points, then tested the lowest form and the highest saddle against r²SCAN's triplet and, if that lay under 2.5 eV above, against a start with opposite spins. Warnings about magnetism can come from those. There is no zero-point, thermal, spin–orbit or added dispersion term.", "known_errors": "Against measured barriers of interstitials, r²SCAN missed 13 in covalent semiconductors, mostly silicon, by 0.11 eV on average (at worst 0.75 too low); 5 of H, Li and He in TiO₂, SnO₂ and In₂O₃ by 0.42 eV on average (at worst 1.15 too low); and 10 loosely measured ones, most in nitrides, by 0.43 eV on average (at worst 1.15 too low). HSE06 did about as well. None was of a halogen or in HfO₂, ZrO₂ or Al₂O₃, and a measured barrier can include trapping or be along a harder direction. The search can miss a lower form or path. A second one, with other random starts and twice the effort, moved 3 of 97 barriers by over 0.1 eV. VASP, on the same structures, came within 0.02 eV of 18 r²SCAN barriers of closed-shell defects in hosts with a gap, on average, and 0.11 at worst.", "doubts": ["Some of these results are doubtful; see the notes after them."], "migration_barrier_eV": {"r2SCAN": 0.26, "HSE06": 0.28}, "r2SCAN_barrier_is_for_travel": "in all three dimensions", "directions": {"about": "These are r²SCAN's as relaxed, and those by extent count from form A. Directions and planes are in the conventional cell, and stand for their equivalents, which together may span more dimensions than one path does. All but the lowest had a lighter search, and so are upper bounds.", "r2SCAN_barriers_by_extent_of_travel_eV": {"in all three dimensions": 0.3}}, "path": {"about": "Structures and energies here are r²SCAN's as relaxed, before the final single points, and energies count from form A. A letter stands for all of a form's copies by symmetry, and a hop may be taken either way. Up to five of the lowest forms are listed, with those on the path. Other atoms than those named may lie well off their sites.", "forms": {"A": {"r2SCAN_energy_eV": 0.0, "is": "Ni between the sites. Nearest to the guest are 3 Te at 2.62 to 2.63 Å and 3 Cd at 2.74 to 2.77 Å."}, "B": {"r2SCAN_energy_eV": 0.2, "is": "Ni between the sites. Nearest to the guest are 1 Cd at 2.36 Å and 3 Te at 2.51 Å."}, "C": {"r2SCAN_energy_eV": 0.27, "is": "Ni 0.3 Å from a site of Cd, with a displaced Cd atom 2.5 Å from it. Nearest to the guest are 1 Cd at 2.51 Å and 4 Te at 2.57 to 2.65 Å."}}, "hops": [{"hop": 1, "between": ["A", "A"], "largest_moves": "Ni by 2.7 Å", "r2SCAN_energies_along_it_eV": [0.0, 0.06, 0.3, 0.22, 0.25, 0.04, 0.0], "is_the_highest": true}, {"hop": 2, "between": ["A", "A"], "largest_moves": "Ni by 1.9 Å", "r2SCAN_energies_along_it_eV": [0.05, 0.05, 0.16, 0.09, 0.02, 0.0]}], "a_sequence_of_hops_that_repeats": [1, 2], "at_the_highest_saddle": "Nearest to the guest are 1 Cd at 2.42 Å, 2 Te at 2.47 Å and 1 Te at 3.01 Å."}, "r2SCAN_as_relaxed_by_sites_in_the_supercell_eV": {"64": 0.26, "128": 0.3}, "structures": {"about": "The cells are the host's r²SCAN ones. The atoms are those within 4.5 Å of the guest, in Å from it, as r²SCAN relaxed them. The saddle needn't lie beside the lowest form.", "space_group": "F-43m (216)", "conventional_cell_ang": [[6.557, 0.0, 0.0], [0.0, 6.557, 0.0], [0.0, 0.0, 6.557]], "supercell_ang": [[0.0, 13.115, 13.115], [13.115, 0.0, 13.115], [13.115, 13.115, 0.0]], "lowest_form": ["Ni 0.00 0.00 0.00", "Te 2.31 -0.86 -0.87", "Te -0.88 -0.86 2.32", "Te -0.88 2.33 -0.86", "Cd 0.60 -2.61 0.61", "Cd 0.60 0.61 -2.61", "Cd -2.63 0.61 0.61", "Cd 3.99 0.76 0.75", "Te 2.37 2.40 2.39", "Cd 0.74 0.76 4.01", "Cd 0.74 4.01 0.75"], "highest_saddle": ["Ni 0.00 0.00 0.00", "Cd 1.17 1.16 -1.77", "Te -0.83 2.31 0.27", "Te 2.31 -0.83 0.27", "Te -0.83 -0.83 -2.77", "Cd 0.62 -2.47 1.85", "Cd -2.48 0.63 1.85", "Cd -2.55 -2.55 -1.30", "Te -0.95 -0.95 3.64", "Te -0.95 -4.24 0.30", "Te -4.25 -0.95 0.30", "Cd 3.98 0.73 1.96"]}, "notes_on_the_results": {"doubts": ["The lowest form's or the saddle's largest moves, in the smaller cell and then in HSE06, add up to over 0.8 Å, so HSE06's value is less sure."]}, "warnings_in_any_run_including_those_set_aside": {"cutoff_below_recommended": "The cutoff of 420 eV is below the recommended 500 eV.", "neb_end_point": "The first end point is roughly 0.004 eV above its minimum, with a residual force of 0.0406 eV/Å, so the barrier from this end point is underestimated.", "barrier_in_doubt": "The path is highest at an end point, so it has no barrier, to the accuracy of force_tolerance.", "lost_moment": "An atom or the cell lost its initial magnetic moment."}, "run_times": ["a first look at one charge, with several r²SCAN relaxations side by side, in our DFT code (65 atoms): 3,007 s on 16 vCPUs (AMD EPYC).", "a stretch of the search, which is many r²SCAN relaxations and elastic bands, in our DFT code, 9 runs (65 to 129 atoms): 2,105 to 7,312 s each on 16 vCPUs (AMD EPYC).", "r²SCAN single point, in our DFT code, 2 runs (65 atoms): 195 to 360 s each on 16 vCPUs (AMD EPYC).", "r²SCAN single point, at the higher cutoff and on the finer mesh, in our DFT code, 3 runs (129 atoms): 360 to 459 s each on 16 vCPUs (AMD EPYC).", "relaxations in r²SCAN and then in HSE06, in our DFT code (65 atoms): 652 s on 16 vCPUs (AMD EPYC).", "elastic bands in r²SCAN and then in HSE06, with their ends' relaxations, in our DFT code, 2 runs (65 atoms): 1,450 to 1,617 s each on 32 vCPUs (AMD EPYC).", "HSE06 single point, in our DFT code (65 atoms): 1,013 s on 16 vCPUs (Intel Xeon).", "r²SCAN single points that test a closed shell against spin-polarised states, in our DFT code (129 atoms): 1,280 s on 16 vCPUs (AMD EPYC).", "r²SCAN and HSE06 single points that test a closed shell against spin-polarised states, in our DFT code, 2 runs (65 atoms): 4,699 to 4,703 s each on 16 vCPUs (AMD EPYC)."]}